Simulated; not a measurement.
{"material": "amorphous SiO₂/largely crystalline HfO₂ with an oxide layer of 75% Al and 25% Zr", "family": "dipole layers between amorphous silica and largely crystalline hafnia", "design": {"dopant": "Al", "codopant": "Zr", "share": 25}, "added_cations_1e14_per_cm2": {"Al": 5.44, "Zr": 1.81}, "method": "Learned potentials made this structure. NEP89 quenched the two films, and PET-MAD relaxed them, and then, with every mass set to 25 u, melted the middle of the stack at 5000 K, held it at 3200 K for 4.5 ps, cooled it to 1400 K in 9 ps and then to 100 K, and relaxed it. r²SCAN at 500 eV (PAW, Γ point, dipole correction) then relaxed it for up to 12 steps, towards 0.12 eV/Å. Atoms tagged 0 stayed where the potentials put them, and those tagged 2 moved as one body. The undoped stacks' and crystalline oxides' values were calculated beforehand in the DFT code, with the same PAW files. A threshold shift is the vacuum step of a blank, which is the same stack with a layer of HfO₂, less this stack's.", "check_against_measurements": "This method missed its check: for six elements, differences between mean shifts were 0.32 V off, where 0.25 was allowed and predicting no change gives 0.44. That supports a large change's direction, and not its size. The other quantities are unchecked. Measured with Al alone, in other stacks: +40 mV for each 10¹⁴/cm² (Suarez-Segovia et al., IEEE Electron Device Letters), and +0.12 V for 0.56 nm of its oxide (Zheng et al., IEEE Transactions on Electron Devices, 2022). No measured shift was compared for Zr.", "limits": "There is no silicon channel, gate metal or fixed charge, and the layer was put at the interface by hand. The potentials have no explicit long-range electrostatics. PET-MAD's energies favour large dipoles more than r²SCAN's do, so it probably exaggerates differences between layers. The slab's free faces can set its gap. The melt's height is fixed by an assumed volume for each oxide, which the added thickness mostly repeats.", "note": "This is one small glass. Its step scatters from glass to glass by 0.6 to 1.2 V, depending on the layer, so only the mean of many is a prediction. A state's shares are as the DFT code divides it among the atoms, and another division would give other shares.", "zero_of_the_shifts": "The blank only adds HfO₂ to HfO₂, which should shift nothing, yet its vacuum step lies 0.26 ± 0.05 V from that of the stack with no layer, for an unknown cause. So the zero of these shifts is unsure by about that much, and those from the blank were mostly more negative than the measured ones.", "threshold_shift_of_all_cells_V": {"mean": 0.137, "standard_error": 0.077, "cells": 126, "mean_from_the_stack_with_no_layer": 0.397}, "r2SCAN": {"vacuum_step_hafnia_less_silica_eV": -1.114, "slab_gap_eV": 4.119, "highest_filled_state_shares": {"Si": 0.0, "O": 0.95, "Hf": 0.04, "Al": 0.0, "Zr": 0.0}, "lowest_empty_state_shares": {"Si": 0.01, "O": 0.34, "Hf": 0.12, "Al": 0.02, "Zr": 0.52}, "threshold_shift_V": -0.258, "largest_force_left_eV_per_angstrom": 0.103, "dopants": {"Al": {"effective_coordination_number": 3.94, "oxygen_bond_angstrom": 1.778, "share_of_its_oxygens_on_Si": 0.27, "share_of_its_oxygens_on_Hf": 0.68}, "Zr": {"effective_coordination_number": 4.52, "oxygen_bond_angstrom": 2.039, "share_of_its_oxygens_on_Si": 0.12, "share_of_its_oxygens_on_Hf": 0.62}}, "Si_O_Si_bridges": 43, "oxygens_on_one_Si": 10, "O_O_bonds": 0}, "structure_from_the_learned_potentials": {"cell_angstrom": [10.5, 10.5, 29.0], "elements": "Si Si Si O Si O Si O O O O Si Si Si Si O O Si O Si Si O O Si O Si O O Si O O Si O Si O Si Si O Si Si Si O O O O O O O O Si O O O O Si O O O O O O O O O O O O O O O O O O Hf Hf O O O O O O O O O Hf O O O O O O O O Hf O O O Hf O Hf O O Hf O Hf Hf Hf O O O Hf O O Hf Hf O O Hf O O Hf Hf O O O Hf Hf O O Hf Hf O Hf O O O O Hf Hf O O Hf O O O O O O Al Zr O Al O O Al Al O Zr Al O O O Al O O", "tags": "101111000111011101011101101001101000010001110000010101001001000001010111211112112111222122212111221211221122222222112222112121111211212112121221111111111111111111111", "positions_angstrom": [[9.6, 7.173, 12.503], [4.583, 10.281, 6.341], [4.452, 5.877, 10.763], [8.525, 2.251, 12.386], [5.471, 7.66, 14.738], [8.502, 3.986, 10.262], [7.96, 3.932, 8.727], [3.571, 0.845, 5.583], [2.392, 4.998, 7.845], [3.906, 7.414, 14.919], [5.68, 6.578, 9.934], [5.869, 5.146, 13.222], [2.43, 1.911, 6.1], [2.753, 1.032, 11.577], [4.928, 2.765, 10.717], [2.732, 0.876, 9.964], [4.439, 0.126, 7.944], [9.814, 4.704, 14.353], [9.932, 1.533, 7.6], [7.716, 3.487, 11.56], [8.787, 0.74, 11.571], [1.066, 0.803, 14.682], [4.771, 2.489, 9.122], [0.75, 9.437, 11.693], [4.363, 4.258, 10.811], [3.667, 1.329, 8.746], [3.11, 6.406, 10.018], [2.744, 3.464, 5.672], [8.448, 7.494, 6.898], [4.189, 0.272, 17.562], [8.34, 4.037, 14.563], [3.612, 7.319, 6.628], [0.427, 8.139, 12.641], [7.721, 10.218, 6.16], [0.664, 5.128, 5.98], [2.115, 6.365, 8.677], [6.062, 6.389, 8.367], [7.194, 4.816, 12.312], [2.249, 4.91, 6.22], [8.604, 1.15, 8.453], [9.87, 1.815, 5.996], [4.28, 1.654, 11.733], [0.449, 8.946, 10.148], [9.197, 7.197, 10.91], [9.361, 3.34, 5.658], [0.924, 1.578, 5.531], [7.606, 2.42, 8.268], [9.434, 7.773, 8.176], [8.337, 8.736, 5.858], [10.141, 7.611, 9.626], [4.711, 6.505, 7.507], [6.478, 2.624, 11.042], [7.852, 10.403, 7.772], [6.288, 6.186, 14.444], [9.651, 4.77, 6.402], [9.295, 4.494, 7.975], [0.668, 6.401, 9.353], [6.132, 10.405, 5.814], [3.072, 6.178, 5.572], [8.456, 7.813, 13.498], [4.128, 8.732, 6.042], [7.008, 7.414, 7.592], [8.808, 6.131, 6.068], [6.715, 4.896, 8.356], [2.352, 7.602, 7.638], [10.186, 0.115, 12.091], [8.712, 0.802, 5.416], [2.234, 10.02, 11.991], [2.51, 1.845, 7.727], [8.968, 1.005, 10.0], [4.83, 6.095, 12.353], [7.586, 10.23, 11.832], [8.675, 1.712, 23.51], [0.131, 5.385, 17.775], [8.315, 10.442, 19.332], [4.042, 3.226, 17.579], [6.044, 2.072, 15.764], [8.644, 3.463, 21.556], [3.871, 7.866, 17.558], [0.393, 3.567, 14.321], [0.99, 8.698, 23.584], [0.858, 7.28, 17.841], [9.639, 3.474, 17.952], [1.584, 9.114, 15.944], [4.799, 5.2, 22.04], [8.678, 8.705, 23.52], [8.642, 10.452, 21.564], [1.572, 3.893, 18.413], [5.919, 3.454, 21.744], [3.429, 1.705, 23.522], [8.647, 6.962, 21.554], [6.636, 3.696, 18.111], [0.674, 6.957, 21.754], [3.244, 3.381, 19.481], [8.729, 6.42, 17.654], [9.867, 5.376, 19.764], [3.43, 8.696, 23.51], [7.388, 6.954, 23.136], [9.939, 10.444, 17.839], [10.055, 5.209, 22.041], [8.281, 0.075, 14.356], [4.607, 1.781, 19.769], [7.383, 3.458, 23.136], [3.395, 6.934, 21.562], [5.646, 8.65, 18.14], [0.481, 1.947, 18.384], [10.055, 8.704, 22.053], [3.389, 10.457, 21.565], [3.39, 3.445, 21.556], [3.428, 5.192, 23.516], [10.055, 1.706, 22.048], [0.988, 1.706, 23.578], [0.985, 5.206, 23.574], [7.386, 10.456, 23.144], [3.314, 0.042, 19.479], [7.27, 8.734, 19.561], [0.667, 3.456, 21.758], [2.139, 10.452, 23.154], [6.239, 8.702, 23.568], [0.668, 10.453, 21.77], [8.303, 3.457, 19.472], [2.507, 7.321, 16.381], [6.234, 5.205, 23.565], [1.998, 1.725, 19.704], [8.675, 5.213, 23.507], [8.244, 7.019, 15.798], [5.777, 1.777, 17.926], [6.798, 10.448, 17.813], [7.259, 1.703, 19.454], [2.138, 6.948, 23.147], [8.173, 6.906, 19.552], [1.783, 9.782, 18.657], [4.798, 1.706, 22.046], [4.634, 9.054, 19.854], [6.236, 1.711, 23.569], [9.703, 1.675, 19.931], [1.99, 5.32, 16.486], [4.806, 8.7, 22.043], [2.735, 0.259, 15.985], [5.914, 10.455, 21.76], [9.762, 8.649, 19.791], [2.139, 3.452, 23.145], [5.92, 6.95, 21.745], [4.485, 4.947, 19.839], [1.847, 2.12, 12.306], [6.276, 6.752, 18.446], [3.961, 0.772, 14.586], [5.401, 3.685, 13.723], [7.467, 9.335, 13.308], [9.964, 10.397, 15.606], [6.382, 7.996, 16.1], [5.925, 5.12, 18.9], [2.978, 3.13, 14.931], [9.27, 8.562, 16.048], [2.561, 3.613, 16.621], [4.597, 2.418, 14.646], [1.808, 1.86, 16.856], [7.835, 2.12, 14.805], [1.572, 2.383, 13.986], [9.165, 1.69, 16.097], [9.883, 5.671, 13.031], [9.922, 5.714, 15.639], [0.359, 8.873, 18.428], [7.282, 5.139, 20.06], [5.886, 8.774, 13.673]]}, "structure_after_r2SCAN": {"cell_angstrom": [10.5, 10.5, 29.0], "elements": "Si Si Si O Si O Si O O O O Si Si Si Si O O Si O Si Si O O Si O Si O O Si O O Si O Si O Si Si O Si Si Si O O O O O O O O Si O O O O Si O O O O O O O O O O O O O O O O O O Hf Hf O O O O O O O O O Hf O O O O O O O O Hf O O O Hf O Hf O O Hf O Hf Hf Hf O O O Hf O O Hf Hf O O Hf O O Hf Hf O O O Hf Hf O O Hf Hf O Hf O O O O Hf Hf O O Hf O O O O O O Al Zr O Al O O Al Al O Zr Al O O O Al O O", "tags": "101111000111011101011101101001101000010001110000010101001001000001010111211112112111222122212111221211221122222222112222112121111211212112121221111111111111111111111", "positions_angstrom": [[9.527, 7.318, 12.476], [4.583, 10.281, 6.341], [4.443, 5.911, 10.744], [8.494, 2.343, 12.366], [5.371, 7.78, 14.64], [8.513, 4.024, 10.249], [7.96, 3.932, 8.727], [3.571, 0.845, 5.583], [2.392, 4.998, 7.845], [3.83, 7.411, 14.843], [5.686, 6.598, 9.929], [5.874, 5.253, 13.189], [2.43, 1.911, 6.1], [2.719, 1.129, 11.601], [4.908, 2.805, 10.71], [2.736, 0.924, 9.988], [4.439, 0.126, 7.944], [9.752, 4.908, 14.343], [9.932, 1.533, 7.6], [7.696, 3.578, 11.539], [8.751, 0.828, 11.562], [0.991, 1.091, 14.754], [4.771, 2.489, 9.122], [0.708, 9.532, 11.695], [4.342, 4.296, 10.781], [3.667, 1.329, 8.746], [3.111, 6.439, 10.001], [2.744, 3.464, 5.672], [8.448, 7.494, 6.898], [4.12, 0.818, 17.6], [8.293, 4.209, 14.489], [3.612, 7.319, 6.628], [0.381, 8.233, 12.629], [7.721, 10.218, 6.16], [0.664, 5.128, 5.98], [2.115, 6.365, 8.677], [6.062, 6.389, 8.367], [7.174, 4.934, 12.242], [2.249, 4.91, 6.22], [8.604, 1.15, 8.453], [9.87, 1.815, 5.996], [4.257, 1.728, 11.762], [0.427, 9.031, 10.147], [9.149, 7.309, 10.882], [9.361, 3.34, 5.658], [0.924, 1.578, 5.531], [7.606, 2.42, 8.268], [9.434, 7.773, 8.176], [8.337, 8.736, 5.858], [10.144, 7.673, 9.625], [4.711, 6.505, 7.507], [6.461, 2.705, 11.03], [7.852, 10.403, 7.772], [6.25, 6.322, 14.401], [9.651, 4.77, 6.402], [9.295, 4.494, 7.975], [0.678, 6.458, 9.382], [6.132, 10.405, 5.814], [3.072, 6.178, 5.572], [8.386, 7.994, 13.459], [4.128, 8.732, 6.042], [7.008, 7.414, 7.592], [8.808, 6.131, 6.068], [6.715, 4.896, 8.356], [2.352, 7.602, 7.638], [10.133, 0.195, 12.132], [8.712, 0.802, 5.416], [2.18, 10.126, 12.022], [2.51, 1.845, 7.727], [8.999, 1.055, 9.994], [4.79, 6.145, 12.33], [7.53, 10.328, 11.753], [8.529, 2.173, 23.42], [0.029, 5.772, 17.725], [8.219, 10.876, 19.236], [3.936, 3.699, 17.528], [5.935, 2.376, 15.793], [8.499, 3.924, 21.465], [3.678, 8.828, 17.059], [0.399, 3.838, 14.35], [0.845, 9.159, 23.493], [0.808, 7.676, 17.796], [9.497, 3.882, 17.819], [1.349, 9.321, 15.698], [4.654, 5.661, 21.949], [8.533, 9.165, 23.429], [8.496, 10.912, 21.473], [1.387, 4.322, 18.448], [5.774, 3.914, 21.653], [3.284, 2.166, 23.432], [8.502, 7.423, 21.464], [6.512, 4.166, 18.047], [0.529, 7.417, 21.664], [3.1, 3.83, 19.407], [8.59, 6.769, 17.615], [9.7, 5.772, 19.7], [3.285, 9.156, 23.42], [7.243, 7.414, 23.046], [9.815, 10.827, 17.725], [9.909, 5.669, 21.951], [8.084, 0.272, 14.287], [4.47, 2.229, 19.739], [7.238, 3.919, 23.046], [3.25, 7.395, 21.472], [5.508, 9.157, 18.004], [0.375, 2.385, 18.27], [9.909, 9.164, 21.962], [3.244, 10.918, 21.475], [3.245, 3.905, 21.466], [3.283, 5.652, 23.426], [9.91, 2.167, 21.958], [0.842, 2.167, 23.488], [0.84, 5.667, 23.484], [7.241, 10.916, 23.054], [3.173, 0.515, 19.404], [7.15, 9.184, 19.476], [0.522, 3.917, 21.667], [1.994, 10.912, 23.063], [6.094, 9.162, 23.477], [0.523, 10.914, 21.68], [8.185, 3.932, 19.374], [2.359, 7.679, 16.205], [6.088, 5.665, 23.475], [1.866, 2.14, 19.625], [8.53, 5.673, 23.416], [8.141, 7.311, 15.747], [5.675, 2.232, 17.896], [6.705, 10.866, 17.723], [7.161, 2.145, 19.368], [1.993, 7.408, 23.056], [8.007, 7.351, 19.475], [1.704, 10.304, 18.304], [4.653, 2.166, 21.955], [4.456, 9.462, 19.71], [6.091, 2.172, 23.478], [9.597, 2.121, 19.822], [1.882, 5.66, 16.437], [4.661, 9.16, 21.953], [2.606, 0.416, 16.13], [5.768, 10.916, 21.669], [9.69, 9.113, 19.696], [1.993, 3.913, 23.054], [5.775, 7.411, 21.655], [4.328, 5.41, 19.752], [1.826, 2.234, 12.325], [6.044, 7.23, 18.358], [3.814, 1.027, 14.743], [5.465, 3.763, 13.682], [7.336, 9.485, 13.243], [9.826, 10.668, 15.492], [6.27, 8.246, 15.97], [5.767, 5.58, 18.816], [2.963, 3.494, 14.813], [9.145, 8.858, 16.042], [2.506, 3.97, 16.478], [4.509, 2.641, 14.677], [1.775, 2.277, 16.799], [7.663, 2.342, 14.705], [1.549, 2.613, 13.995], [9.032, 1.967, 15.953], [9.812, 5.824, 12.993], [9.793, 5.978, 15.592], [0.275, 9.297, 18.311], [7.115, 5.608, 19.979], [5.752, 8.865, 13.528]]}, "run_times": ["melt and quench of 2 cells with the learned potential PET-MAD, 64 runs (165 atoms): 2,112 to 6,407 s each on 4 vCPUs (AMD EPYC, Intel Xeon).", "r²SCAN relaxation, 128 runs (165 atoms): 99 to 1,020 s each on 16 vCPUs (AMD EPYC, Intel Xeon).", "HSE06 single point, 3 runs (165 atoms): 383 to 416 s each on 16 vCPUs (AMD EPYC)."]}